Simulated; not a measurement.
{"formula": "KNa3U2Se6", "space_group": "C2/m", "property": "band gap", "method": {"name": "HSE06, without phonons or spin–orbit coupling", "program": "dft", "known_error": "We have no test on such magnets, and in our tests on four magnetic dioxides of actinides HSE06 missed the measured gap by 0.3 eV on average."}, "notes": ["Spin–orbit coupling, which is left out, splits a partly filled f shell, and may change this gap markedly.", "Coordinates of k are in the reciprocal axes of the conventional cell.", "The remaining notes are on the crystal's structure and ground state.", "A partly filled 5f shell has several states in r²SCAN, and a calculation can end in one that is up to 0.1 eV per atom above the lowest, with another gap and another ranking of the magnetic orders.", "The ground state's moments on uranium are the spins alone, without the orbital moments that spin–orbit coupling brings. The real moments on uranium, and their order, may be quite different, or they may vanish.", "r²SCAN puts the filled 5f levels of uranium too high and the empty ones too low, so the real gap may be much wider than r²SCAN's.", "r²SCAN+rVV10 can choose the wrong magnetic order, or give one to a crystal that really has none."], "values": {"band_gap_eV": 2.42, "gap_type": "indirect", "valence_top_at": "Γ", "conduction_bottom_at": "zone-boundary point k = (0.5, 0.5, −0.5)", "least_direct_gap_eV": 2.45, "least_direct_gap_at": "Γ", "band_gap_with_spin_orbit_eV": null}, "structure": {"cell": {"a": 18.143, "b": 4.253, "c": 8.599, "beta": 101.31}, "sites": [["K", "2a", 0, 0, 0], ["Na", "2c", 0, 0, 0.5], ["Na", "4i", 0.3432, 0, 0.1649], ["U", "4i", 0.3352, 0, 0.6703], ["Se", "4i", 0.1731, 0, 0.5703], ["Se", "4i", 0.1772, 0, 0.1145], ["Se", "4i", 0.4863, 0, 0.7243]], "relaxed_in": "r²SCAN+rVV10", "starting_structure": "a calculated one from the Alexandria database"}, "ground_state": {"method": "r²SCAN+rVV10", "program": "dft", "energy_above_hull_meV_per_atom": 50, "band_gap_eV": 0.62, "band_gap_with_spin_orbit_eV": 0.47, "magnetic_order": "antiferromagnetic"}, "notes_on_the_results": {"notes": ["HSE06 with spin–orbit coupling isn't set up here for magnets. The change that the coupling makes in r²SCAN+rVV10 would leave a gap of 2.26 eV, but what it does to this partly filled shell there needn't hold in HSE06."]}, "run_times": {"this_property": ["HSE06 single point with band energies, 2 runs (12 atoms, 25 k-points, bands at 7 k-points, spin-polarised): 12 to 42 min each on 16 vCPUs (Intel Xeon).", "PBEsol+U single point, 2 runs (12 atoms, 10 k-points, spin-polarised): 31 s to 3.3 min each on 4 vCPUs (Intel Xeon).", "PBEsol+U search for the lowest filling of the orbitals (12 atoms, 10 k-points, spin-polarised, light settings): 8.6 min on 4 vCPUs (Intel Xeon).", "Together these used 15 vCPU-hours."]}}